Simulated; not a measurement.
{"material": "amorphous Y₀.₉Be₀.₁O₁.₄₅ on GaN", "family": "amorphous insulators on GaN and silicon carbide", "design": {"channel": "GaN", "host": "Y", "guest": "Be", "share": 0.1, "nitrogen": 0}, "what": "one periodic stack of amorphous Y₀.₉Be₀.₁O₁.₄₅ and GaN(0001), with two interfaces", "formula": "Be4Ga120Y38H18N120O70", "method": "Quenched from the melt with the learned potential PET-MAD, and partly relaxed in r²SCAN with the channel's inner planes held. The barriers use this stack's line-up, HSE06 edges for the channel, and dielectric-dependent PBE0 edges for the vibrating glass. The channel is two mirrored halves, whose backs are capped with hydrogen and face each other across a gap.", "check_against_measurements": {"summary": "Barriers for holes were compared with 18 photoemission values from three groups, mostly of simple oxides on GaN. A change of insulator within one group's values was 0.63 eV off, against 1.03 eV for predicting no change, but among the metal oxides alone it was hardly better than predicting no change. Barriers for electrons failed the same check (1.6 eV off, no better than no change), and oxynitrides, the interface's own dipole and the other properties are unchecked.", "properties": {"barrier for holes": {"bar": "missed, with an error in a change of 0.63 eV, where 0.5 was allowed and predicting no change gives 1.03", "least_change_taken_as_resolved": "0.65 eV"}}, "failed": {"barrier for electrons": "an error in a change of 1.63 eV, against a bar of 0.50 and 1.60 for predicting no change"}}, "known_limit": "Against 12 measured cases on GaN and SiC, ten of this method's conduction edges were within about 0.8 eV, as often high as low. MgO's was about 3 eV too low, and that of an oxide of Al and Ti 1.5 eV too high. So a change in the barrier for electrons between insulators was no better than predicting none.", "caveats": ["By our own rule, a cell is partly crystallised if its cations' strongest Bragg peak is over half a perfect crystal's. Glassy ones have 0.15 to 0.4 of it, and some lie between.", "The hybrid's gaps of these glasses can miss those of real films by about 2 eV either way. Silica's is 9.9 eV against a measured 8.9 (Afanas'ev and Stesmans, 2000), and MgO's barriers on GaN are 2.3 eV for holes and 0.1 for electrons, against a measured 1.2 and 2.8 (Supardan and colleagues, 2019)."], "quench_ps": 13.8, "partly_crystallised": false, "strongest_bragg_peak_of_the_cations": 0.394, "barriers_ev": {"electrons": 1.537, "holes": 1.027}, "r2scan_gap_at_one_k_point_ev": 2.367, "largest_force_left_ev_angstrom": 0.043, "structure_from_learned_potential": {"lattice_angstrom": [[9.567, 5.524, 0.0], [-9.567, 5.524, 0.0], [0.0, 0.0, 45.508]], "sites_fractional": [["Ga", 0.9947, 0.4934, 0.6141], ["Ga", 0.1665, 0.8377, 0.6154], ["Ga", 0.9973, 0.9991, 0.616], ["Ga", 0.165, 0.3304, 0.6181], ["Ga", 0.33, 0.6677, 0.6164], ["Ga", 0.3351, 0.168, 0.6078], ["Ga", 0.5022, 0.5034, 0.6192], ["Ga", 0.6617, 0.8315, 0.6179], ["Ga", 0.5036, 0.0052, 0.6185], ["Ga", 0.6704, 0.3381, 0.6172], ["Ga", 0.8422, 0.675, 0.6161], ["Ga", 0.8309, 0.1595, 0.618], ["N", 0.1633, 0.6672, 0.6023], ["N", 0.3371, 0.0016, 0.602], ["N", 0.166, 0.166, 0.6023], ["N", 0.3327, 0.4991, 0.6038], ["N", 0.4976, 0.836, 0.6029], ["N", 0.5014, 0.3371, 0.6026], ["N", 0.6682, 0.6672, 0.6036], ["N", 0.8301, 0.9949, 0.6022], ["N", 0.6689, 0.17, 0.6034], ["N", 0.8318, 0.5034, 0.6017], ["N", 0.003, 0.8387, 0.6006], ["N", 0.9991, 0.3264, 0.6023], ["Ga", 0.1664, 0.6665, 0.5594], ["Ga", 0.3342, 0.998, 0.5585], ["Ga", 0.1643, 0.1666, 0.5586], ["Ga", 0.3334, 0.4997, 0.5604], ["Ga", 0.5001, 0.8338, 0.56], ["Ga", 0.5029, 0.3367, 0.5589], ["Ga", 0.6671, 0.6672, 0.5603], ["Ga", 0.8322, 0.9991, 0.5597], ["Ga", 0.6673, 0.167, 0.5603], ["Ga", 0.833, 0.5008, 0.5592], ["Ga", 0.9999, 0.8337, 0.5587], ["Ga", 0.9996, 0.3316, 0.5596], ["N", 0.0, 0.5, 0.5454], ["N", 0.1667, 0.8333, 0.5454], ["N", 0.0, 0.0, 0.5454], ["N", 0.1667, 0.3333, 0.5454], ["N", 0.3333, 0.6667, 0.5454], ["N", 0.3333, 0.1667, 0.5454], ["N", 0.5, 0.5, 0.5454], ["N", 0.6667, 0.8333, 0.5454], ["N", 0.5, 0.0, 0.5454], ["N", 0.6667, 0.3333, 0.5454], ["N", 0.8333, 0.6667, 0.5454], ["N", 0.8333, 0.1667, 0.5454], ["Ga", 0.0, 0.5, 0.5024], ["Ga", 0.1667, 0.8333, 0.5024], ["Ga", 0.0, 0.0, 0.5024], ["Ga", 0.1667, 0.3333, 0.5024], ["Ga", 0.3333, 0.6667, 0.5024], ["Ga", 0.3333, 0.1667, 0.5024], ["Ga", 0.5, 0.5, 0.5024], ["Ga", 0.6667, 0.8333, 0.5024], ["Ga", 0.5, 0.0, 0.5024], ["Ga", 0.6667, 0.3333, 0.5024], ["Ga", 0.8333, 0.6667, 0.5024], ["Ga", 0.8333, 0.1667, 0.5024], ["N", 0.1667, 0.6667, 0.4883], ["N", 0.3333, 1.0, 0.4883], ["N", 0.1667, 0.1667, 0.4883], ["N", 0.3333, 0.5, 0.4883], ["N", 0.5, 0.8333, 0.4883], ["N", 0.5, 0.3333, 0.4883], ["N", 0.6667, 0.6667, 0.4883], ["N", 0.8333, 1.0, 0.4883], ["N", 0.6667, 0.1667, 0.4883], ["N", 0.8333, 0.5, 0.4883], ["N", 0.0, 0.8333, 0.4883], ["N", 1.0, 0.3333, 0.4883], ["Ga", 0.1667, 0.6667, 0.4453], ["Ga", 0.3333, 1.0, 0.4453], ["Ga", 0.1667, 0.1667, 0.4453], ["Ga", 0.3333, 0.5, 0.4453], ["Ga", 0.5, 0.8333, 0.4453], ["Ga", 0.5, 0.3333, 0.4453], ["Ga", 0.6667, 0.6667, 0.4453], ["Ga", 0.8333, 1.0, 0.4453], ["Ga", 0.6667, 0.1667, 0.4453], ["Ga", 0.8333, 0.5, 0.4453], ["Ga", 0.0, 0.8333, 0.4453], ["Ga", 1.0, 0.3333, 0.4453], ["N", 0.0, 0.5, 0.4313], ["N", 0.1667, 0.8333, 0.4313], ["N", 0.0, 0.0, 0.4313], ["N", 0.1667, 0.3333, 0.4313], ["N", 0.3333, 0.6667, 0.4313], ["N", 0.3333, 0.1667, 0.4313], ["N", 0.5, 0.5, 0.4313], ["N", 0.6667, 0.8333, 0.4313], ["N", 0.5, 0.0, 0.4313], ["N", 0.6667, 0.3333, 0.4313], ["N", 0.8333, 0.6667, 0.4313], ["N", 0.8333, 0.1667, 0.4313], ["Ga", 0.0, 0.5, 0.3883], ["Ga", 0.1667, 0.8333, 0.3883], ["Ga", 0.0, 0.0, 0.3883], ["Ga", 0.1667, 0.3333, 0.3883], ["Ga", 0.3333, 0.6667, 0.3883], ["Ga", 0.3333, 0.1667, 0.3883], ["Ga", 0.5, 0.5, 0.3883], ["Ga", 0.6667, 0.8333, 0.3883], ["Ga", 0.5, 0.0, 0.3883], ["Ga", 0.6667, 0.3333, 0.3883], ["Ga", 0.8333, 0.6667, 0.3883], ["Ga", 0.8333, 0.1667, 0.3883], ["N", 0.1667, 0.6667, 0.3742], ["N", 0.3333, 1.0, 0.3742], ["N", 0.1667, 0.1667, 0.3742], ["N", 0.3333, 0.5, 0.3742], ["N", 0.5, 0.8333, 0.3742], ["N", 0.5, 0.3333, 0.3742], ["N", 0.6667, 0.6667, 0.3742], ["N", 0.8333, 1.0, 0.3742], ["N", 0.6667, 0.1667, 0.3742], ["N", 0.8333, 0.5, 0.3742], ["N", 0.0, 0.8333, 0.3742], ["N", 1.0, 0.3333, 0.3742], ["H", 0.3333, 1.0, 0.3518], ["H", 0.1667, 0.1667, 0.3518], ["H", 0.3333, 0.5, 0.3518], ["H", 0.5, 0.8333, 0.3518], ["H", 0.6667, 0.6667, 0.3518], ["H", 0.6667, 0.1667, 0.3518], ["H", 0.8333, 0.5, 0.3518], ["H", 0.0, 0.8333, 0.3518], ["H", 1.0, 0.3333, 0.3518], ["Ga", 0.0119, 0.507, 0.0007], ["Ga", 0.1654, 0.8365, 0.9984], ["Ga", 0.0037, 0.0055, 0.9996], ["Ga", 0.1701, 0.3336, 0.0082], ["Ga", 0.3424, 0.6666, 0.0018], ["Ga", 0.3376, 0.1676, 0.9985], ["Ga", 0.506, 0.4998, 0.002], ["Ga", 0.6762, 0.8344, 0.0004], ["Ga", 0.496, 0.9931, 0.9971], ["Ga", 0.671, 0.3306, 0.9975], ["Ga", 0.8324, 0.6553, 0.9997], ["Ga", 0.8368, 0.1665, 0.9976], ["N", 0.1771, 0.6755, 0.0146], ["N", 0.3341, 0.0004, 0.0131], ["N", 0.1721, 0.1672, 0.0146], ["N", 0.3374, 0.4982, 0.0159], ["N", 0.5086, 0.836, 0.0141], ["N", 0.5054, 0.3306, 0.0137], ["N", 0.6723, 0.6658, 0.0152], ["N", 0.8387, 0.0053, 0.0142], ["N", 0.6668, 0.1623, 0.0118], ["N", 0.8368, 0.4928, 0.0142], ["N", 0.9972, 0.8323, 0.0129], ["N", 0.0018, 0.3328, 0.014], ["Ga", 0.1682, 0.6688, 0.057], ["Ga", 0.3337, 0.9996, 0.0562], ["Ga", 0.1675, 0.1645, 0.0579], ["Ga", 0.3354, 0.5015, 0.0587], ["Ga", 0.502, 0.8352, 0.0568], ["Ga", 0.5011, 0.3322, 0.0566], ["Ga", 0.6682, 0.6673, 0.0574], ["Ga", 0.8339, 0.001, 0.0568], ["Ga", 0.6662, 0.1658, 0.0556], ["Ga", 0.8328, 0.4986, 0.0569], ["Ga", 0.9995, 0.8327, 0.0563], ["Ga", 0.9977, 0.3328, 0.0576], ["N", 0.0, 0.5, 0.0711], ["N", 0.1667, 0.8333, 0.0711], ["N", 0.0, 0.0, 0.0711], ["N", 0.1667, 0.3333, 0.0711], ["N", 0.3333, 0.6667, 0.0711], ["N", 0.3333, 0.1667, 0.0711], ["N", 0.5, 0.5, 0.0711], ["N", 0.6667, 0.8333, 0.0711], ["N", 0.5, 0.0, 0.0711], ["N", 0.6667, 0.3333, 0.0711], ["N", 0.8333, 0.6667, 0.0711], ["N", 0.8333, 0.1667, 0.0711], ["Ga", 0.0, 0.5, 0.1141], ["Ga", 0.1667, 0.8333, 0.1141], ["Ga", 0.0, 0.0, 0.1141], ["Ga", 0.1667, 0.3333, 0.1141], ["Ga", 0.3333, 0.6667, 0.1141], ["Ga", 0.3333, 0.1667, 0.1141], ["Ga", 0.5, 0.5, 0.1141], ["Ga", 0.6667, 0.8333, 0.1141], ["Ga", 0.5, 0.0, 0.1141], ["Ga", 0.6667, 0.3333, 0.1141], ["Ga", 0.8333, 0.6667, 0.1141], ["Ga", 0.8333, 0.1667, 0.1141], ["N", 0.1667, 0.6667, 0.1282], ["N", 0.3333, 1.0, 0.1282], ["N", 0.1667, 0.1667, 0.1282], ["N", 0.3333, 0.5, 0.1282], ["N", 0.5, 0.8333, 0.1282], ["N", 0.5, 0.3333, 0.1282], ["N", 0.6667, 0.6667, 0.1282], ["N", 0.8333, 1.0, 0.1282], ["N", 0.6667, 0.1667, 0.1282], ["N", 0.8333, 0.5, 0.1282], ["N", 0.0, 0.8333, 0.1282], ["N", 1.0, 0.3333, 0.1282], ["Ga", 0.1667, 0.6667, 0.1712], ["Ga", 0.3333, 1.0, 0.1712], ["Ga", 0.1667, 0.1667, 0.1712], ["Ga", 0.3333, 0.5, 0.1712], ["Ga", 0.5, 0.8333, 0.1712], ["Ga", 0.5, 0.3333, 0.1712], ["Ga", 0.6667, 0.6667, 0.1712], ["Ga", 0.8333, 1.0, 0.1712], ["Ga", 0.6667, 0.1667, 0.1712], ["Ga", 0.8333, 0.5, 0.1712], ["Ga", 0.0, 0.8333, 0.1712], ["Ga", 1.0, 0.3333, 0.1712], ["N", 0.0, 0.5, 0.1853], ["N", 0.1667, 0.8333, 0.1853], ["N", 0.0, 0.0, 0.1853], ["N", 0.1667, 0.3333, 0.1853], ["N", 0.3333, 0.6667, 0.1853], ["N", 0.3333, 0.1667, 0.1853], ["N", 0.5, 0.5, 0.1853], ["N", 0.6667, 0.8333, 0.1853], ["N", 0.5, 0.0, 0.1853], ["N", 0.6667, 0.3333, 0.1853], ["N", 0.8333, 0.6667, 0.1853], ["N", 0.8333, 0.1667, 0.1853], ["Ga", 0.0, 0.5, 0.2283], ["Ga", 0.1667, 0.8333, 0.2283], ["Ga", 0.0, 0.0, 0.2283], ["Ga", 0.1667, 0.3333, 0.2283], ["Ga", 0.3333, 0.6667, 0.2283], ["Ga", 0.3333, 0.1667, 0.2283], ["Ga", 0.5, 0.5, 0.2283], ["Ga", 0.6667, 0.8333, 0.2283], ["Ga", 0.5, 0.0, 0.2283], ["Ga", 0.6667, 0.3333, 0.2283], ["Ga", 0.8333, 0.6667, 0.2283], ["Ga", 0.8333, 0.1667, 0.2283], ["N", 0.1667, 0.6667, 0.2423], ["N", 0.3333, 1.0, 0.2423], ["N", 0.1667, 0.1667, 0.2423], ["N", 0.3333, 0.5, 0.2423], ["N", 0.5, 0.8333, 0.2423], ["N", 0.5, 0.3333, 0.2423], ["N", 0.6667, 0.6667, 0.2423], ["N", 0.8333, 1.0, 0.2423], ["N", 0.6667, 0.1667, 0.2423], ["N", 0.8333, 0.5, 0.2423], ["N", 0.0, 0.8333, 0.2423], ["N", 1.0, 0.3333, 0.2423], ["H", 0.3333, 1.0, 0.2648], ["H", 0.1667, 0.1667, 0.2648], ["H", 0.3333, 0.5, 0.2648], ["H", 0.5, 0.8333, 0.2648], ["H", 0.6667, 0.6667, 0.2648], ["H", 0.6667, 0.1667, 0.2648], ["H", 0.8333, 0.5, 0.2648], ["H", 0.0, 0.8333, 0.2648], ["H", 1.0, 0.3333, 0.2648], ["Y", 0.498, 0.3456, 0.9333], ["Y", 0.449, 0.3149, 0.8574], ["O", 0.5005, 0.0205, 0.659], ["O", 0.9096, 0.5882, 0.7111], ["Y", 0.2331, 0.0159, 0.9235], ["O", 0.5073, 0.5063, 0.6597], ["O", 0.9307, 0.465, 0.8017], ["O", 0.4158, 0.1835, 0.8973], ["Y", 0.8881, 0.8193, 0.9399], ["Y", 0.1844, 0.6028, 0.7408], ["Y", 0.5337, 0.0834, 0.8074], ["O", 0.7446, 0.5761, 0.7656], ["Y", 0.7916, 0.1378, 0.7488], ["Be", 0.009, 0.3959, 0.7888], ["Y", 0.8106, 0.4328, 0.7487], ["O", 0.3012, 0.384, 0.8456], ["O", 0.6423, 0.9554, 0.7196], ["O", 0.8673, 0.2554, 0.848], ["Y", 0.4724, 0.8397, 0.6842], ["O", 0.1229, 0.6222, 0.8535], ["O", 0.7319, 0.7275, 0.7131], ["O", 0.476, 0.9774, 0.9563], ["O", 0.4156, 0.6762, 0.8484], ["O", 0.9472, 0.132, 0.7778], ["Y", 0.8237, 0.9526, 0.804], ["O", 0.4528, 0.477, 0.9022], ["O", 0.6503, 0.2446, 0.7711], ["O", 0.2783, 0.7886, 0.7104], ["O", 0.1571, 0.8567, 0.6552], ["O", 0.6737, 0.3215, 0.9552], ["Y", 0.2541, 0.7275, 0.9383], ["O", 0.5976, 0.3974, 0.7219], ["Y", 0.0887, 0.6556, 0.6782], ["O", 0.8274, 0.1263, 0.6574], ["O", 0.1202, 0.563, 0.9077], ["O", 0.0896, 0.7321, 0.7586], ["O", 0.9754, 0.1384, 0.7135], ["O", 0.4334, 0.7497, 0.9038], ["O", 0.3344, 0.1802, 0.9582], ["Y", 0.1487, 0.2699, 0.758], ["O", 0.6589, 0.3552, 0.657], ["Y", 0.9124, 0.7642, 0.7414], ["Y", 0.2447, 0.9354, 0.7342], ["Y", 0.0637, 0.2513, 0.8436], ["O", 0.6614, 0.9957, 0.7855], ["O", 0.713, 0.83, 0.9612], ["O", 0.3923, 0.4049, 0.7736], ["Y", 0.1019, 0.6858, 0.8065], ["O", 0.2782, 0.3355, 0.7171], ["O", 0.6604, 0.4478, 0.8412], ["Y", 0.3638, 0.5454, 0.8085], ["Y", 0.7347, 0.63, 0.8105], ["O", 0.4003, 0.1856, 0.8153], ["O", 0.4125, 0.9883, 0.7657], ["Y", 0.4481, 0.2443, 0.7579], ["O", 0.4208, 0.6534, 0.7239], ["O", 0.1335, 0.3847, 0.8015], ["O", 0.053, 0.9045, 0.7043], ["Y", 0.5754, 0.2008, 0.6902], ["Y", 0.3347, 0.8266, 0.8597], ["Be", 0.0918, 0.6631, 0.8872], ["Y", 0.5519, 0.5691, 0.7436], ["O", 0.7694, 0.0691, 0.8963], ["O", 0.0226, 0.0383, 0.8364], ["O", 0.3671, 0.1286, 0.7097], ["O", 0.7776, 0.312, 0.8969], ["O", 0.9321, 0.6352, 0.8925], ["Y", 0.4969, 0.833, 0.7599], ["Y", 0.5405, 0.672, 0.9346], ["O", 0.0996, 0.2919, 0.8911], ["O", 0.9271, 0.8523, 0.7855], ["O", 0.2571, 0.8951, 0.8227], ["O", 0.885, 0.7093, 0.6565], ["O", 0.7414, 0.7761, 0.9025], ["O", 0.1646, 0.3053, 0.6588], ["Y", 0.8119, 0.9421, 0.6876], ["O", 0.5164, 0.5032, 0.9626], ["O", 0.6384, 0.8268, 0.6581], ["O", 0.0035, 0.9908, 0.6568], ["Y", 0.9714, 0.1364, 0.922], ["O", 0.0176, 0.0307, 0.9596], ["Y", 0.9178, 0.8173, 0.8689], ["O", 0.9709, 0.4673, 0.6534], ["Y", 0.6569, 0.1298, 0.9321], ["O", 0.7752, 0.2672, 0.7129], ["O", 0.1547, 0.8463, 0.9576], ["O", 0.7429, 0.7984, 0.8408], ["Y", 0.1697, 0.1422, 0.6921], ["O", 0.3144, 0.6675, 0.6567], ["Y", 0.2862, 0.513, 0.8846], ["Y", 0.9558, 0.305, 0.6845], ["O", 0.0548, 0.5316, 0.9623], ["O", 0.8373, 0.6246, 0.9594], ["Y", 0.8671, 0.4645, 0.8522], ["O", 0.5499, 0.9829, 0.8489], ["O", 0.9299, 0.6881, 0.8324], ["O", 0.5803, 0.6993, 0.7837], ["O", 0.8444, 0.1778, 0.9565], ["Be", 0.7999, 0.2046, 0.8782], ["Y", 0.6209, 0.8466, 0.8717], ["Y", 0.3243, 0.4944, 0.6836], ["O", 0.1358, 0.4981, 0.6998], ["Be", 0.0236, 0.8628, 0.6675], ["O", 0.0331, 0.9752, 0.9043], ["Y", 0.8968, 0.489, 0.9311], ["Y", 0.1736, 0.0221, 0.807], ["O", 0.9994, 0.3852, 0.7542], ["Y", 0.7127, 0.55, 0.683], ["O", 0.2097, 0.101, 0.7618], ["O", 0.2132, 0.8327, 0.8968], ["O", 0.3726, 0.6577, 0.9628], ["O", 0.2957, 0.6733, 0.7833]]}, "structure_after_r2scan": {"lattice_angstrom": [[9.567, 5.524, 0.0], [-9.567, 5.524, 0.0], [0.0, 0.0, 45.508]], "sites_fractional": [["Ga", 0.9909, 0.4908, 0.6148], ["Ga", 0.1638, 0.8381, 0.6157], ["Ga", 0.9933, 0.9976, 0.6162], ["Ga", 0.1614, 0.3287, 0.6184], ["Ga", 0.3259, 0.6664, 0.6163], ["Ga", 0.3321, 0.1668, 0.6084], ["Ga", 0.4974, 0.5017, 0.6186], ["Ga", 0.6596, 0.8308, 0.6178], ["Ga", 0.5009, 0.0048, 0.6185], ["Ga", 0.6667, 0.3361, 0.6174], ["Ga", 0.8404, 0.6726, 0.6165], ["Ga", 0.8291, 0.1593, 0.6188], ["N", 0.1589, 0.666, 0.6025], ["N", 0.3343, 0.0006, 0.6019], ["N", 0.163, 0.1646, 0.6024], ["N", 0.3289, 0.4982, 0.6037], ["N", 0.4945, 0.8347, 0.603], ["N", 0.4983, 0.3358, 0.6024], ["N", 0.6665, 0.6661, 0.6038], ["N", 0.8272, 0.9949, 0.6023], ["N", 0.6671, 0.1692, 0.6036], ["N", 0.8291, 0.5013, 0.6018], ["N", 0.9995, 0.8372, 0.6008], ["N", 0.9965, 0.3257, 0.6025], ["Ga", 0.1656, 0.6663, 0.5597], ["Ga", 0.334, 0.9981, 0.5587], ["Ga", 0.164, 0.1665, 0.5589], ["Ga", 0.3327, 0.4996, 0.5604], ["Ga", 0.4997, 0.8338, 0.5602], ["Ga", 0.5023, 0.3362, 0.559], ["Ga", 0.6672, 0.6672, 0.5605], ["Ga", 0.8319, 0.9993, 0.5599], ["Ga", 0.6674, 0.167, 0.5605], ["Ga", 0.8328, 0.5006, 0.5594], ["Ga", 0.9994, 0.8335, 0.5589], ["Ga", 0.9992, 0.3315, 0.5599], ["N", 0.0, 0.5, 0.5454], ["N", 0.1667, 0.8333, 0.5454], ["N", 0.0, 0.0, 0.5454], ["N", 0.1667, 0.3333, 0.5454], ["N", 0.3333, 0.6667, 0.5454], ["N", 0.3333, 0.1667, 0.5454], ["N", 0.5, 0.5, 0.5454], ["N", 0.6667, 0.8333, 0.5454], ["N", 0.5, 0.0, 0.5454], ["N", 0.6667, 0.3333, 0.5454], ["N", 0.8333, 0.6667, 0.5454], ["N", 0.8333, 0.1667, 0.5454], ["Ga", 0.0, 0.5, 0.5024], ["Ga", 0.1667, 0.8333, 0.5024], ["Ga", 0.0, 0.0, 0.5024], ["Ga", 0.1667, 0.3333, 0.5024], ["Ga", 0.3333, 0.6667, 0.5024], ["Ga", 0.3333, 0.1667, 0.5024], ["Ga", 0.5, 0.5, 0.5024], ["Ga", 0.6667, 0.8333, 0.5024], ["Ga", 0.5, 0.0, 0.5024], ["Ga", 0.6667, 0.3333, 0.5024], ["Ga", 0.8333, 0.6667, 0.5024], ["Ga", 0.8333, 0.1667, 0.5024], ["N", 0.1667, 0.6667, 0.4883], ["N", 0.3333, 1.0, 0.4883], ["N", 0.1667, 0.1667, 0.4883], ["N", 0.3333, 0.5, 0.4883], ["N", 0.5, 0.8333, 0.4883], ["N", 0.5, 0.3333, 0.4883], ["N", 0.6667, 0.6667, 0.4883], ["N", 0.8333, 1.0, 0.4883], ["N", 0.6667, 0.1667, 0.4883], ["N", 0.8333, 0.5, 0.4883], ["N", 0.0, 0.8333, 0.4883], ["N", 1.0, 0.3333, 0.4883], ["Ga", 0.1667, 0.6667, 0.4453], ["Ga", 0.3333, 1.0, 0.4453], ["Ga", 0.1667, 0.1667, 0.4453], ["Ga", 0.3333, 0.5, 0.4453], ["Ga", 0.5, 0.8333, 0.4453], ["Ga", 0.5, 0.3333, 0.4453], ["Ga", 0.6667, 0.6667, 0.4453], ["Ga", 0.8333, 1.0, 0.4453], ["Ga", 0.6667, 0.1667, 0.4453], ["Ga", 0.8333, 0.5, 0.4453], ["Ga", 0.0, 0.8333, 0.4453], ["Ga", 1.0, 0.3333, 0.4453], ["N", 0.0, 0.5, 0.4313], ["N", 0.1667, 0.8333, 0.4313], ["N", 0.0, 0.0, 0.4313], ["N", 0.1667, 0.3333, 0.4313], ["N", 0.3333, 0.6667, 0.4313], ["N", 0.3333, 0.1667, 0.4313], ["N", 0.5, 0.5, 0.4313], ["N", 0.6667, 0.8333, 0.4313], ["N", 0.5, 0.0, 0.4313], ["N", 0.6667, 0.3333, 0.4313], ["N", 0.8333, 0.6667, 0.4313], ["N", 0.8333, 0.1667, 0.4313], ["Ga", 0.0, 0.5, 0.3883], ["Ga", 0.1667, 0.8333, 0.3883], ["Ga", 0.0, 0.0, 0.3883], ["Ga", 0.1667, 0.3333, 0.3883], ["Ga", 0.3333, 0.6667, 0.3883], ["Ga", 0.3333, 0.1667, 0.3883], ["Ga", 0.5, 0.5, 0.3883], ["Ga", 0.6667, 0.8333, 0.3883], ["Ga", 0.5, 0.0, 0.3883], ["Ga", 0.6667, 0.3333, 0.3883], ["Ga", 0.8333, 0.6667, 0.3883], ["Ga", 0.8333, 0.1667, 0.3883], ["N", 0.1667, 0.6667, 0.3742], ["N", 0.3333, 1.0, 0.3742], ["N", 0.1667, 0.1667, 0.3742], ["N", 0.3333, 0.5, 0.3742], ["N", 0.5, 0.8333, 0.3742], ["N", 0.5, 0.3333, 0.3742], ["N", 0.6667, 0.6667, 0.3742], ["N", 0.8333, 1.0, 0.3742], ["N", 0.6667, 0.1667, 0.3742], ["N", 0.8333, 0.5, 0.3742], ["N", 0.0, 0.8333, 0.3742], ["N", 1.0, 0.3333, 0.3742], ["H", 0.3333, 1.0, 0.3518], ["H", 0.1667, 0.1667, 0.3518], ["H", 0.3333, 0.5, 0.3518], ["H", 0.5, 0.8333, 0.3518], ["H", 0.6667, 0.6667, 0.3518], ["H", 0.6667, 0.1667, 0.3518], ["H", 0.8333, 0.5, 0.3518], ["H", 0.0, 0.8333, 0.3518], ["H", 1.0, 0.3333, 0.3518], ["Ga", 0.0095, 0.5072, 0.0005], ["Ga", 0.1655, 0.8385, 0.9986], ["Ga", 0.0032, 0.0062, 0.9991], ["Ga", 0.1701, 0.3348, 0.0079], ["Ga", 0.3399, 0.6671, 0.002], ["Ga", 0.3371, 0.1685, 0.9982], ["Ga", 0.5057, 0.5005, 0.0018], ["Ga", 0.6741, 0.835, 0.0006], ["Ga", 0.4957, 0.9941, 0.9974], ["Ga", 0.6692, 0.3314, 0.9973], ["Ga", 0.8323, 0.6569, 0.9994], ["Ga", 0.8363, 0.1676, 0.9976], ["N", 0.1749, 0.6756, 0.0145], ["N", 0.3343, 0.002, 0.0133], ["N", 0.1714, 0.1678, 0.0144], ["N", 0.3375, 0.4992, 0.0158], ["N", 0.5067, 0.8359, 0.0143], ["N", 0.5046, 0.3313, 0.0136], ["N", 0.6719, 0.6667, 0.015], ["N", 0.8383, 0.0059, 0.0141], ["N", 0.6669, 0.1639, 0.0118], ["N", 0.8351, 0.4939, 0.014], ["N", 0.9968, 0.8335, 0.0129], ["N", 0.0017, 0.334, 0.0139], ["Ga", 0.1679, 0.6689, 0.057], ["Ga", 0.3338, 0.9999, 0.0561], ["Ga", 0.1674, 0.1646, 0.0577], ["Ga", 0.3355, 0.5016, 0.0585], ["Ga", 0.5017, 0.8351, 0.0568], ["Ga", 0.501, 0.3323, 0.0564], ["Ga", 0.6682, 0.6673, 0.0572], ["Ga", 0.834, 0.0011, 0.0566], ["Ga", 0.6661, 0.1661, 0.0555], ["Ga", 0.8324, 0.4987, 0.0567], ["Ga", 0.9992, 0.8329, 0.0562], ["Ga", 0.9977, 0.333, 0.0575], ["N", 0.0, 0.5, 0.0711], ["N", 0.1667, 0.8333, 0.0711], ["N", 0.0, 0.0, 0.0711], ["N", 0.1667, 0.3333, 0.0711], ["N", 0.3333, 0.6667, 0.0711], ["N", 0.3333, 0.1667, 0.0711], ["N", 0.5, 0.5, 0.0711], ["N", 0.6667, 0.8333, 0.0711], ["N", 0.5, 0.0, 0.0711], ["N", 0.6667, 0.3333, 0.0711], ["N", 0.8333, 0.6667, 0.0711], ["N", 0.8333, 0.1667, 0.0711], ["Ga", 0.0, 0.5, 0.1141], ["Ga", 0.1667, 0.8333, 0.1141], ["Ga", 0.0, 0.0, 0.1141], ["Ga", 0.1667, 0.3333, 0.1141], ["Ga", 0.3333, 0.6667, 0.1141], ["Ga", 0.3333, 0.1667, 0.1141], ["Ga", 0.5, 0.5, 0.1141], ["Ga", 0.6667, 0.8333, 0.1141], ["Ga", 0.5, 0.0, 0.1141], ["Ga", 0.6667, 0.3333, 0.1141], ["Ga", 0.8333, 0.6667, 0.1141], ["Ga", 0.8333, 0.1667, 0.1141], ["N", 0.1667, 0.6667, 0.1282], ["N", 0.3333, 1.0, 0.1282], ["N", 0.1667, 0.1667, 0.1282], ["N", 0.3333, 0.5, 0.1282], ["N", 0.5, 0.8333, 0.1282], ["N", 0.5, 0.3333, 0.1282], ["N", 0.6667, 0.6667, 0.1282], ["N", 0.8333, 1.0, 0.1282], ["N", 0.6667, 0.1667, 0.1282], ["N", 0.8333, 0.5, 0.1282], ["N", 0.0, 0.8333, 0.1282], ["N", 1.0, 0.3333, 0.1282], ["Ga", 0.1667, 0.6667, 0.1712], ["Ga", 0.3333, 1.0, 0.1712], ["Ga", 0.1667, 0.1667, 0.1712], ["Ga", 0.3333, 0.5, 0.1712], ["Ga", 0.5, 0.8333, 0.1712], ["Ga", 0.5, 0.3333, 0.1712], ["Ga", 0.6667, 0.6667, 0.1712], ["Ga", 0.8333, 1.0, 0.1712], ["Ga", 0.6667, 0.1667, 0.1712], ["Ga", 0.8333, 0.5, 0.1712], ["Ga", 0.0, 0.8333, 0.1712], ["Ga", 1.0, 0.3333, 0.1712], ["N", 0.0, 0.5, 0.1853], ["N", 0.1667, 0.8333, 0.1853], ["N", 0.0, 0.0, 0.1853], ["N", 0.1667, 0.3333, 0.1853], ["N", 0.3333, 0.6667, 0.1853], ["N", 0.3333, 0.1667, 0.1853], ["N", 0.5, 0.5, 0.1853], ["N", 0.6667, 0.8333, 0.1853], ["N", 0.5, 0.0, 0.1853], ["N", 0.6667, 0.3333, 0.1853], ["N", 0.8333, 0.6667, 0.1853], ["N", 0.8333, 0.1667, 0.1853], ["Ga", 0.0, 0.5, 0.2283], ["Ga", 0.1667, 0.8333, 0.2283], ["Ga", 0.0, 0.0, 0.2283], ["Ga", 0.1667, 0.3333, 0.2283], ["Ga", 0.3333, 0.6667, 0.2283], ["Ga", 0.3333, 0.1667, 0.2283], ["Ga", 0.5, 0.5, 0.2283], ["Ga", 0.6667, 0.8333, 0.2283], ["Ga", 0.5, 0.0, 0.2283], ["Ga", 0.6667, 0.3333, 0.2283], ["Ga", 0.8333, 0.6667, 0.2283], ["Ga", 0.8333, 0.1667, 0.2283], ["N", 0.1667, 0.6667, 0.2423], ["N", 0.3333, 1.0, 0.2423], ["N", 0.1667, 0.1667, 0.2423], ["N", 0.3333, 0.5, 0.2423], ["N", 0.5, 0.8333, 0.2423], ["N", 0.5, 0.3333, 0.2423], ["N", 0.6667, 0.6667, 0.2423], ["N", 0.8333, 1.0, 0.2423], ["N", 0.6667, 0.1667, 0.2423], ["N", 0.8333, 0.5, 0.2423], ["N", 0.0, 0.8333, 0.2423], ["N", 1.0, 0.3333, 0.2423], ["H", 0.3333, 1.0, 0.2648], ["H", 0.1667, 0.1667, 0.2648], ["H", 0.3333, 0.5, 0.2648], ["H", 0.5, 0.8333, 0.2648], ["H", 0.6667, 0.6667, 0.2648], ["H", 0.6667, 0.1667, 0.2648], ["H", 0.8333, 0.5, 0.2648], ["H", 0.0, 0.8333, 0.2648], ["H", 1.0, 0.3333, 0.2648], ["Y", 0.4901, 0.3456, 0.9318], ["Y", 0.4428, 0.3077, 0.8538], ["O", 0.4937, 0.0197, 0.6588], ["O", 0.9438, 0.5972, 0.7181], ["Y", 0.2208, 0.0159, 0.9234], ["O", 0.4975, 0.5047, 0.659], ["O", 0.9176, 0.4567, 0.8012], ["O", 0.3995, 0.1833, 0.8959], ["Y", 0.8732, 0.8189, 0.9395], ["Y", 0.1309, 0.5935, 0.7413], ["Y", 0.5047, 0.0543, 0.807], ["O", 0.7371, 0.5768, 0.7653], ["Y", 0.7694, 0.1326, 0.7491], ["Be", 0.9762, 0.3556, 0.789], ["Y", 0.786, 0.4208, 0.7496], ["O", 0.2996, 0.3838, 0.8446], ["O", 0.6324, 0.9538, 0.7178], ["O", 0.8636, 0.251, 0.8485], ["Y", 0.4674, 0.8365, 0.6832], ["O", 0.1069, 0.619, 0.8541], ["O", 0.7266, 0.7208, 0.712], ["O", 0.479, 0.9788, 0.957], ["O", 0.3979, 0.675, 0.8476], ["O", 0.9235, 0.1749, 0.7873], ["Y", 0.8029, 0.966, 0.8066], ["O", 0.4382, 0.4798, 0.9037], ["O", 0.6366, 0.2321, 0.7715], ["O", 0.2755, 0.7842, 0.7127], ["O", 0.1525, 0.8577, 0.6554], ["O", 0.6689, 0.3226, 0.9551], ["Y", 0.2404, 0.7222, 0.938], ["O", 0.5929, 0.3981, 0.7208], ["Y", 0.0908, 0.6556, 0.6773], ["O", 0.8277, 0.1289, 0.6582], ["O", 0.1052, 0.5599, 0.9073], ["O", 0.0881, 0.7739, 0.7662], ["O", 0.9575, 0.1307, 0.7165], ["O", 0.4188, 0.7471, 0.9037], ["O", 0.3323, 0.1808, 0.9579], ["Y", 0.136, 0.2659, 0.7591], ["O", 0.65, 0.3524, 0.657], ["Y", 0.9026, 0.7635, 0.7413], ["Y", 0.2352, 0.9373, 0.7324], ["Y", 0.0618, 0.2477, 0.841], ["O", 0.636, 0.9769, 0.7832], ["O", 0.7026, 0.8298, 0.9612], ["O", 0.3746, 0.3956, 0.7733], ["Y", 0.1092, 0.6649, 0.8077], ["O", 0.255, 0.3312, 0.7179], ["O", 0.6606, 0.4614, 0.8406], ["Y", 0.3575, 0.5444, 0.8073], ["Y", 0.7351, 0.6434, 0.8093], ["O", 0.4063, 0.1863, 0.8131], ["O", 0.4017, 0.9887, 0.7625], ["Y", 0.4284, 0.2306, 0.7641], ["O", 0.4357, 0.6556, 0.7191], ["O", 0.13, 0.3984, 0.8016], ["O", 0.039, 0.9003, 0.7038], ["Y", 0.5587, 0.1982, 0.6906], ["Y", 0.3261, 0.8271, 0.8614], ["Be", 0.0761, 0.6592, 0.8868], ["Y", 0.5412, 0.5606, 0.7434], ["O", 0.7623, 0.0662, 0.8967], ["O", 0.0143, 0.0321, 0.8342], ["O", 0.3466, 0.1284, 0.707], ["O", 0.7671, 0.3084, 0.8961], ["O", 0.9159, 0.6283, 0.8902], ["Y", 0.4736, 0.8192, 0.7554], ["Y", 0.5267, 0.669, 0.9351], ["O", 0.0935, 0.2884, 0.8893], ["O", 0.8887, 0.8663, 0.7817], ["O", 0.2659, 0.8885, 0.8212], ["O", 0.881, 0.6995, 0.6573], ["O", 0.7276, 0.7705, 0.9025], ["O", 0.1585, 0.3022, 0.6588], ["Y", 0.8031, 0.939, 0.6886], ["O", 0.5133, 0.5019, 0.9624], ["O", 0.6346, 0.825, 0.6576], ["O", 0.9919, 0.9844, 0.6567], ["Y", 0.9662, 0.1373, 0.921], ["O", 0.0146, 0.0298, 0.9589], ["Y", 0.9095, 0.816, 0.8686], ["O", 0.9658, 0.4637, 0.6541], ["Y", 0.6547, 0.1304, 0.9326], ["O", 0.757, 0.2622, 0.7128], ["O", 0.1578, 0.851, 0.9582], ["O", 0.7341, 0.802, 0.8408], ["Y", 0.1558, 0.1409, 0.6923], ["O", 0.3029, 0.6644, 0.6565], ["Y", 0.2747, 0.5083, 0.8838], ["Y", 0.9444, 0.3039, 0.6872], ["O", 0.044, 0.5313, 0.9619], ["O", 0.8356, 0.6291, 0.9591], ["Y", 0.8554, 0.4534, 0.8512], ["O", 0.5441, 0.9799, 0.8501], ["O", 0.9509, 0.7292, 0.8268], ["O", 0.5604, 0.6855, 0.7829], ["O", 0.8433, 0.1795, 0.9565], ["Be", 0.7918, 0.2, 0.8781], ["Y", 0.6084, 0.8404, 0.8726], ["Y", 0.314, 0.4928, 0.6847], ["O", 0.1301, 0.4987, 0.7009], ["Be", 0.0156, 0.8595, 0.6678], ["O", 0.0191, 0.9726, 0.9035], ["Y", 0.8865, 0.4885, 0.9304], ["Y", 0.1125, 0.9522, 0.8027], ["O", 0.9748, 0.3719, 0.7527], ["Y", 0.6918, 0.5468, 0.6814], ["O", 0.1882, 0.0923, 0.7629], ["O", 0.194, 0.8292, 0.897], ["O", 0.3589, 0.6532, 0.9629], ["O", 0.2803, 0.6635, 0.7787]]}, "definitions": "The barrier for holes is the channel's valence edge less the insulator's, and that for electrons is the insulator's conduction edge less the channel's. By our own rule, the glass's valence edge passes over one filled level for every 20 anions, which in oxides usually puts it 0.2 to 0.7 eV under the highest, and with nitrogen can put it further. Its conduction edge passes over up to as many empty levels that are spread over fewer than ten atoms.", "run_times": ["r²SCAN and HSE06 on the channel's crystal (4 atoms): 11 s on 16 vCPUs (Intel Xeon).", "melt, quench and vibrations of the glass with PET-MAD, 6 runs (98 atoms): 965 to 1,027 s each on 4 vCPUs (Intel Xeon).", "r²SCAN relaxation of the glass in the DFT code, 6 runs (98 atoms): 163 to 1,321 s each on 16 vCPUs (AMD EPYC, Intel Xeon).", "levels of the glass in the DFT code, once with HSE06 and twice with dielectric-dependent PBE0, 6 runs (98 atoms): 182 to 1,162 s each on 16 vCPUs (AMD EPYC, Intel Xeon).", "melt and quench of the insulator on the channel with PET-MAD, 10 runs (280 atoms): 864 to 1,283 s each on 16 vCPUs (AMD EPYC, Intel Xeon).", "r²SCAN relaxation of the stack in the DFT code, 10 runs (370 atoms): 314 to 1,028 s each on 16 vCPUs (AMD EPYC, Intel Xeon)."]}